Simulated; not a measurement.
{"formula": "RbAcSn2Br8", "space_group": "P-1", "property": "relaxed structure and formation energy", "method": {"name": "r²SCAN+rVV10", "program": "dft", "known_error": "On compounds with a large volume per atom in our tests, it missed measured formation enthalpies by 0.06 eV per atom and volumes by 1.7% on average."}, "notes": ["The values with spin–orbit coupling rest on a further run, with no atom moved. All the others leave it out.", "The hull is built from a list of measured and predicted phases of these elements, in the same method. Most of those were relaxed by a learned potential and then loosely by DFT, which in a few left the potential's cell as it was.", "A label such as Br1 counts that element's sites, in the structure's order.", "The formation energy is relative to bcc Rb, fcc Ac, grey Sn and solid Br₂.", "Our list of phases has no other structure of this formula, so none was compared.", "Actinium has no stable isotope, so this crystal is radioactive.", "The gap of a halide in r²SCAN+rVV10 is typically 25 to 35% too narrow, by our tests."], "structure": {"cell": {"a": 6.604, "b": 7.211, "c": 9.681, "alpha": 84.17, "beta": 84.57, "gamma": 89.62}, "sites": [["Rb", "1a", 0, 0, 0], ["Ac", "1b", 0, 0, 0.5], ["Sn", "2i", 0.5151, 0.5036, 0.2396], ["Br", "2i", 0.2556, 0.8408, 0.2658], ["Br", "2i", 0.2559, 0.3586, 0.4752], ["Br", "2i", 0.2758, 0.8584, 0.7212], ["Br", "2i", 0.2498, 0.3877, 0.0722]], "relaxed_in": "r²SCAN+rVV10", "before_relaxation": {"source": "a calculated one from the Alexandria database", "space_group": "P-1", "cell": {"a": 6.982, "b": 7.443, "c": 9.686, "alpha": 86.18, "beta": 86.83, "gamma": 88.15}, "sites": [["Rb", "1a", 0, 0, 0], ["Ac", "1b", 0, 0, 0.5], ["Sn", "2i", 0.4916, 0.4885, 0.2426], ["Br", "2i", 0.2453, 0.8283, 0.2729], ["Br", "2i", 0.2504, 0.3367, 0.4707], ["Br", "2i", 0.2637, 0.8514, 0.7235], ["Br", "2i", 0.2717, 0.3746, 0.0429]]}}, "values": {"formation_energy_eV_per_atom": -1.463, "energy_above_hull_meV_per_atom": 109, "cohesive_energy_eV_per_atom": 3.42, "band_gap_eV": 3.18, "gap_is_direct": false, "least_direct_gap_eV": 3.43, "density_g_per_cm3": 4.32, "volume_Å3_per_atom": 38.05, "magnetic_order": "none", "formation_energy_with_spin_orbit_eV_per_atom": -1.455, "band_gap_with_spin_orbit_eV": 3.12, "least_direct_gap_with_spin_orbit_eV": 3.36, "dimensions_of_bonding": 3, "is_polar": false, "nearest_neighbours_Å": {"Sn–Br": 2.69, "Ac–Br": 3.01, "Rb–Br": 3.31}, "neighbours": {"Rb": "6 Br (2 at 3.31, 2 at 3.35 and 2 at 3.42 Å) [RbBr₆ octahedron, angles 76 to 104°]", "Ac": "6 Br (2 at 3.01, 2 at 3.04 and 2 at 3.07 Å) [AcBr₆ octahedron, angles 85 to 95°]", "Sn": "5 Br at 2.69 to 3.28 Å [1 more Br at 3.50 Å]", "Br1 and Br3": "1 Sn at 2.95 to 2.98 Å, 1 Ac at 3.01 to 3.04 Å and 1 Rb at 3.31 to 3.35 Å", "Br2": "1 Sn at 2.83 Å and 1 Ac at 3.07 Å", "Br4": "2 Sn at 2.69 and 3.28 Å and 1 Rb at 3.42 Å"}, "lowest_mixture_of_other_formulas": [{"formula": "RbSn2Br5", "space_group": "I4/mcm", "share_of_atoms": 0.667, "formation_energy_eV_per_atom": -1.161, "structure_is_from": "the Materials Project"}, {"formula": "AcBr3", "space_group": "P6_3/m", "share_of_atoms": 0.333, "formation_energy_eV_per_atom": -2.394, "structure_is_from": "the Materials Project"}], "energy_above_that_mixture_meV_per_atom": 109}, "notes_on_the_results": {"notes": ["DFT reaches this structure both by itself and after a learned potential has taken the relaxation's first steps. No distortion of lower symmetry was looked for, except any that an order of spins or orbitals brings, so the crystal may be unstable against one.", "Through its 6 Br, Ac shares corners with 6 Sn. Through its 5 Br, Sn shares an edge with 1 Sn, and corners with 3 Ac. That count leaves out Rb.", "No moments survive from a start with parallel spins.", "The band gap is indirect, from the zone-boundary point k = (0.5, 0, 0.5) to the zone-boundary point k = (0, 0.5, 0). The least direct gap lies at a point near k = (0, 0.5, 0.06). Here k is in the reciprocal axes of the conventional cell."]}, "run_times": {"relaxation_and_ground_state": ["The learned potential PET-MAD, first guess at the structure, which DFT may not use (12 atoms): 10 s on 4 vCPUs (AMD EPYC).", "r²SCAN+rVV10 single point, 2 runs (12 atoms, 24 k-points, spin-polarised): 23 to 47 s each on 16 vCPUs.", "r²SCAN+rVV10 single point (12 atoms, 18 k-points): 49 s on 4 vCPUs (Intel Xeon).", "r²SCAN+rVV10 relaxation, 4 runs (12 atoms): from 49 s (90 k-points, 2 steps) to 6.2 min (24 k-points, 20 steps) on 16 vCPUs, summing to 10 min.", "r²SCAN+rVV10 single point with band energies, 4 runs (12 atoms, 24 k-points): from 16 s (bands at 15 k-points) to 44 s (bands at 113 k-points) on 16 vCPUs (Intel Xeon), summing to 2.1 min.", "r²SCAN+rVV10+SOC single point with band energies (12 atoms, 18 k-points, bands at 15 k-points): 99 s on 16 vCPUs (Intel Xeon).", "Together these used 4.1 vCPU-hours."]}}